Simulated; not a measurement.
{"formula": "YMg2Au3", "space_group": "P-3m1", "property": "electric field gradients and quadrupole couplings", "method": {"name": "r²SCAN", "program": "dft", "known_error": "These runs use's own PAW data, which differ from the ground state's."}, "notes": ["The gradients are for atoms at rest. Vzz is the tensor's principal value of largest size. A coupling is the size of eQVzz/h, for the isotope's tabulated quadrupole moment Q (Stone, IAEA, INDC(NDS)-0833, 2021). A site's number counts its element's sites in the structure's order.", "Spin–orbit coupling is left out, which can move the gradients at and beside Au. In our tests it moved some heavy elements' by next to nothing, and Bi's in Bi₂Se₃ by over half."], "caution": "Some of these results are doubtful; see the notes after them.", "structure": {"cell": {"a": 4.683, "c": 12.476}, "sites": [["Y", "2d", "1/3", "2/3", 0.174], ["Mg", "1a", 0, 0, 0], ["Mg", "1b", 0, 0, 0.5], ["Mg", "2d", "1/3", "2/3", 0.6508], ["Au", "2c", 0, 0, 0.2802], ["Au", "2d", "1/3", "2/3", 0.4214], ["Au", "2d", "1/3", "2/3", 0.937]], "relaxed_in": "r²SCAN", "starting_structure": "a calculated one from the Alexandria database"}, "values": {"sites": {"Y": {"Vzz_1e21_V_per_m2": -2.21, "asymmetry": 0.0}, "Mg1": {"Vzz_1e21_V_per_m2": 2.0, "asymmetry": 0.0, "isotope": "25Mg", "quadrupole_coupling_size_MHz": 9.63, "highest_NQR_line_MHz": 2.89}, "Mg2": {"Vzz_1e21_V_per_m2": -0.2, "asymmetry": 0.0, "isotope": "25Mg", "quadrupole_coupling_size_MHz": 0.973, "highest_NQR_line_MHz": 0.292}, "Mg3": {"Vzz_1e21_V_per_m2": 0.75, "asymmetry": 0.0, "isotope": "25Mg", "quadrupole_coupling_size_MHz": 3.63, "highest_NQR_line_MHz": 1.09}, "Au1": {"Vzz_1e21_V_per_m2": 1.76, "asymmetry": 0.0, "Vzz_axis": "along c (towards a neighbouring Mg)", "isotope": "197Au", "quadrupole_coupling_size_MHz": 23.3, "highest_NQR_line_MHz": 11.6}, "Au2": {"Vzz_1e21_V_per_m2": 4.81, "asymmetry": 0.0, "Vzz_axis": "along c (along its bonds to Mg and Y)", "isotope": "197Au", "quadrupole_coupling_size_MHz": 63.6, "highest_NQR_line_MHz": 31.8}, "Au3": {"Vzz_1e21_V_per_m2": 12.7, "asymmetry": 0.0, "Vzz_axis": "along c (towards a neighbouring Y)", "isotope": "197Au", "quadrupole_coupling_size_MHz": 168, "highest_NQR_line_MHz": 83.8}}}, "ground_state": {"method": "r²SCAN", "program": "dft", "energy_above_hull_meV_per_atom": 19, "magnetic_order": "none"}, "notes_on_the_results": {"notes": ["At Au1, a coarser mesh of k-points changes the gradient by 11%.", "At Au3, a coarser mesh of k-points changes the gradient by 8%.", "By Löwdin's projections in the DFT code, Au1's d orbitals hold 9.73 electrons, and dxy + dx²−y² − (dxz + dyz)/2 − dz² is −0.02, with z along the axis of Vzz; Au2's d orbitals hold 9.80 electrons, and dxy + dx²−y² − (dxz + dyz)/2 − dz² is +0.02, with z along the axis of Vzz; Au3's d orbitals hold 9.70 electrons, and dxy + dx²−y² − (dxz + dyz)/2 − dz² is +0.01, with z along the axis of Vzz. These counts move charge from anions to cations, so they compare only between sites with like neighbours, and to about 0.03 electron. A positive imbalance makes Vzz more positive, but uneven p orbitals, which aren't counted, often outweigh it.", "The gradient at Au1, Au2 and Au3 is less sure than the known error says. Those of linear gold(I) were 11 to 38% too small, and those of square-planar gold(III) up to 1.9 mm/s off, most of all where the measured one is near zero.", "At Y, Mg1, Mg2 and Mg3, a coarser mesh of k-points may change the gradient by up to a quarter, or by 0.04 × 10²¹ V/m² where it is small."]}, "run_times": {"this_property": ["r²SCAN single point with electric field gradients (12 atoms, 960 k-points): 39 s on 4 vCPUs (Intel Xeon).", "r²SCAN single point with electric field gradients on a coarser k-mesh as a check (12 atoms, 432 k-points): 40 s on 4 vCPUs (Intel Xeon).", "r²SCAN single point (12 atoms, 432 k-points): 36 s on 4 vCPUs (AMD EPYC).", "Together these used 7.7 vCPU-minutes."]}}